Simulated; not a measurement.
{"material": "amorphous SiO₂/largely crystalline HfO₂ with an oxide layer of 75% Ge and 25% Sr", "family": "dipole layers between amorphous silica and largely crystalline hafnia", "design": {"dopant": "Ge", "codopant": "Sr", "share": 25}, "added_cations_1e14_per_cm2": {"Ge": 5.44, "Sr": 1.81}, "method": "Learned potentials made this structure. NEP89 quenched the two films, and PET-MAD relaxed them, and then, with every mass set to 25 u, melted the middle of the stack at 5000 K, held it at 3200 K for 4.5 ps, cooled it to 1400 K in 9 ps and then to 100 K, and relaxed it. r²SCAN at 500 eV (PAW, Γ point, dipole correction) then relaxed it for up to 12 steps, towards 0.12 eV/Å. Atoms tagged 0 stayed where the potentials put them, and those tagged 2 moved as one body. The undoped stacks' and crystalline oxides' values were calculated beforehand in the DFT code, with the same PAW files. A threshold shift is the vacuum step of a blank, which is the same stack with a layer of HfO₂, less this stack's.", "check_against_measurements": "This method missed its check: for six elements, differences between mean shifts were 0.32 V off, where 0.25 was allowed and predicting no change gives 0.44. That supports a large change's direction, and not its size. The other quantities are unchecked. No measured shift was compared for Ge. Measured with Sr alone, in other stacks: the most negative of five caps of unknown dose (Kirsch et al., Applied Physics Letters, 2008), whose shifts were 0.25 to 0.6 V in size (Sivasubramani et al., VLSI Symposium 2007).", "limits": "There is no silicon channel, gate metal or fixed charge, and the layer was put at the interface by hand. The potentials have no explicit long-range electrostatics. PET-MAD's energies favour large dipoles more than r²SCAN's do, so it probably exaggerates differences between layers. The slab's free faces can set its gap. The melt's height is fixed by an assumed volume for each oxide, which the added thickness mostly repeats.", "note": "This is one small glass. Its step scatters from glass to glass by 0.6 to 1.2 V, depending on the layer, so only the mean of many is a prediction. A state's shares are as the DFT code divides it among the atoms, and another division would give other shares.", "zero_of_the_shifts": "The blank only adds HfO₂ to HfO₂, which should shift nothing, yet its vacuum step lies 0.26 ± 0.05 V from that of the stack with no layer, for an unknown cause. So the zero of these shifts is unsure by about that much, and those from the blank were mostly more negative than the measured ones.", "threshold_shift_of_all_cells_V": {"mean": -0.5, "standard_error": 0.07, "cells": 128, "mean_from_the_stack_with_no_layer": -0.235}, "r2SCAN": {"vacuum_step_hafnia_less_silica_eV": -2.02, "slab_gap_eV": 2.35, "highest_filled_state_shares": {"Si": 0.04, "O": 0.95, "Hf": 0.0, "Ge": 0.0, "Sr": 0.01}, "lowest_empty_state_shares": {"Si": 0.02, "O": 0.56, "Hf": 0.07, "Ge": 0.35, "Sr": 0.01}, "threshold_shift_V": 0.54, "largest_force_left_eV_per_angstrom": 0.11, "dopants": {"Ge": {"effective_coordination_number": 4.1, "oxygen_bond_angstrom": 1.771, "share_of_its_oxygens_on_Si": 0.47, "share_of_its_oxygens_on_Hf": 0.21}, "Sr": {"effective_coordination_number": 5.01, "oxygen_bond_angstrom": 2.471, "share_of_its_oxygens_on_Si": 0.45, "share_of_its_oxygens_on_Hf": 0.36}}, "Si_O_Si_bridges": 42, "oxygens_on_one_Si": 12, "O_O_bonds": 0}, "structure_from_the_learned_potentials": {"cell_angstrom": [10.5, 10.5, 29.0], "elements": "Si O Si O O O O O O Si O O Si O O O Si O O O Si O O O Si O O O O O Si O Si Si Si Si Si Si O O O O O Si Si O O O Si O O Si O Si Si O O Si O Si O O O O Si O O O O O Si O O Hf O O O O O O O O Hf Hf O Hf O O Hf O O O O O O O O O Hf Hf Hf Hf Hf Hf Hf O Hf O O O O O Hf Hf Hf Hf O O O Hf O O O Hf O O O Hf O O O O O Hf Hf O O O O Hf O Hf O O O Ge O Ge Sr Ge O Ge O O O O O Ge O Ge O O Sr O O O", "tags": "0010100110000100011111110000010100001110001101101101011001100100011011102112212211121121212121122212121112211112112122112222112222121221121212211111111111111111111111", "positions_angstrom": [[4.132, 8.754, 5.846], [2.688, 8.373, 5.144], [10.34, 8.865, 12.31], [7.721, 10.191, 6.207], [9.876, 8.782, 13.909], [3.812, 10.216, 6.454], [1.936, 1.716, 5.964], [3.863, 3.406, 9.901], [6.153, 1.174, 16.706], [5.612, 3.394, 6.558], [0.353, 2.418, 8.054], [10.269, 0.332, 6.56], [8.254, 7.881, 8.381], [9.289, 2.799, 10.213], [8.756, 3.938, 7.816], [3.432, 5.638, 8.264], [9.342, 2.672, 8.648], [2.0, 1.574, 10.569], [3.931, 0.519, 15.102], [6.33, 3.69, 10.835], [3.4, 10.494, 13.715], [5.577, 5.697, 9.484], [10.262, 4.822, 11.488], [1.533, 6.188, 9.999], [0.407, 1.832, 6.516], [3.043, 1.366, 8.234], [9.001, 9.326, 8.364], [4.945, 4.82, 6.134], [0.233, 7.231, 5.466], [0.419, 7.396, 11.979], [9.237, 6.753, 5.904], [3.674, 7.729, 9.645], [8.638, 3.799, 6.19], [2.546, 6.866, 8.889], [3.883, 5.871, 6.709], [1.753, 7.31, 5.991], [2.56, 7.949, 15.214], [6.715, 3.295, 12.34], [4.579, 0.994, 10.435], [9.83, 2.774, 5.689], [2.514, 5.866, 5.814], [5.71, 3.415, 8.162], [0.193, 2.218, 12.339], [1.339, 1.13, 11.966], [7.04, 8.724, 5.988], [1.38, 6.869, 14.991], [0.886, 10.075, 12.032], [8.46, 1.379, 8.17], [5.327, 4.097, 9.594], [6.848, 10.32, 11.165], [4.424, 7.41, 6.734], [0.952, 5.946, 11.498], [5.634, 8.903, 5.184], [4.845, 6.831, 10.42], [9.697, 3.319, 11.665], [9.16, 6.843, 7.527], [8.917, 5.226, 5.476], [3.378, 1.857, 9.747], [8.054, 7.484, 9.915], [3.354, 1.25, 6.665], [6.888, 8.104, 7.51], [2.768, 8.971, 13.941], [7.098, 3.296, 5.893], [4.581, 2.198, 6.154], [8.854, 0.055, 7.32], [2.47, 1.159, 13.125], [6.031, 1.844, 12.603], [1.863, 7.658, 7.611], [9.112, 9.302, 11.414], [4.635, 10.161, 12.691], [5.543, 0.582, 11.657], [8.114, 7.74, 5.241], [9.132, 1.566, 23.802], [4.648, 10.343, 16.775], [7.89, 5.116, 20.214], [6.323, 1.564, 23.852], [9.133, 5.068, 23.799], [10.367, 3.641, 17.752], [1.393, 3.315, 22.04], [3.888, 8.565, 23.803], [3.104, 4.52, 15.271], [2.75, 5.102, 20.238], [1.145, 1.724, 17.93], [10.427, 10.313, 23.428], [8.039, 1.46, 20.228], [3.602, 3.334, 19.67], [3.883, 1.571, 23.798], [5.671, 10.01, 18.802], [7.76, 1.566, 22.329], [7.645, 3.352, 18.341], [3.924, 6.814, 21.843], [8.168, 10.446, 18.06], [9.138, 8.567, 23.802], [2.514, 8.77, 16.565], [5.861, 7.126, 18.936], [3.88, 5.068, 23.803], [6.322, 5.064, 23.853], [3.918, 3.322, 21.843], [6.859, 5.284, 18.561], [5.177, 6.815, 23.428], [7.128, 8.531, 17.944], [2.511, 5.066, 22.327], [9.362, 3.507, 19.693], [1.532, 8.698, 18.402], [4.044, 6.55, 19.616], [6.643, 3.316, 22.039], [10.43, 6.815, 23.424], [3.027, 0.219, 18.072], [8.138, 8.629, 19.961], [0.228, 8.702, 20.091], [0.363, 10.276, 18.069], [9.169, 3.314, 21.845], [4.024, 0.071, 19.812], [6.796, 1.483, 18.602], [7.76, 5.066, 22.328], [9.462, 10.311, 19.711], [9.172, 10.314, 21.844], [1.073, 5.066, 23.85], [5.934, 5.164, 16.276], [9.676, 6.901, 19.641], [1.072, 1.564, 23.856], [6.329, 8.567, 23.854], [6.646, 10.314, 22.036], [5.172, 3.316, 23.426], [2.66, 2.99, 17.992], [5.105, 1.862, 19.596], [6.648, 6.817, 22.042], [5.18, 10.314, 23.427], [1.396, 10.316, 22.04], [3.922, 10.312, 21.846], [10.412, 5.091, 20.002], [9.172, 6.817, 21.842], [0.27, 4.335, 14.776], [2.515, 8.566, 22.329], [2.509, 1.566, 22.329], [2.652, 1.546, 20.27], [5.121, 4.695, 19.354], [1.399, 6.817, 22.034], [1.913, 5.346, 12.693], [10.423, 3.314, 23.429], [10.489, 1.775, 19.572], [7.764, 8.566, 22.33], [1.079, 8.564, 23.852], [3.514, 6.138, 17.71], [3.946, 7.03, 15.175], [7.228, 4.766, 14.987], [0.068, 1.764, 16.093], [10.011, 3.449, 16.061], [8.443, 0.548, 15.615], [4.133, 5.608, 16.203], [8.292, 6.126, 14.757], [8.431, 7.877, 14.454], [4.265, 6.132, 11.708], [8.267, 3.457, 15.584], [0.531, 7.1, 18.152], [8.238, 6.731, 18.057], [7.373, 8.092, 13.051], [7.49, 8.637, 11.199], [8.334, 3.265, 12.546], [1.714, 5.233, 14.412], [5.823, 8.026, 10.942], [5.635, 8.706, 16.56], [5.026, 7.672, 13.19], [3.118, 8.509, 19.839], [6.281, 4.319, 13.586], [8.15, 8.682, 15.96]]}, "structure_after_r2SCAN": {"cell_angstrom": [10.5, 10.5, 29.0], "elements": "Si O Si O O O O O O Si O O Si O O O Si O O O Si O O O Si O O O O O Si O Si Si Si Si Si Si O O O O O Si Si O O O Si O O Si O Si Si O O Si O Si O O O O Si O O O O O Si O O Hf O O O O O O O O Hf Hf O Hf O O Hf O O O O O O O O O Hf Hf Hf Hf Hf Hf Hf O Hf O O O O O Hf Hf Hf Hf O O O Hf O O O Hf O O O Hf O O O O O Hf Hf O O O O Hf O Hf O O O Ge O Ge Sr Ge O Ge O O O O O Ge O Ge O O Sr O O O", "tags": "0010100110000100011111110000010100001110001101101101011001100100011011102112212211121121212121122212121112211112112122112222112222121221121212211111111111111111111111", "positions_angstrom": [[4.132, 8.754, 5.846], [2.688, 8.373, 5.144], [10.371, 8.978, 12.283], [7.721, 10.191, 6.207], [9.877, 8.919, 13.873], [3.812, 10.216, 6.454], [1.936, 1.716, 5.964], [3.871, 3.474, 9.884], [6.207, 1.433, 16.66], [5.612, 3.394, 6.558], [0.353, 2.418, 8.054], [10.269, 0.332, 6.56], [8.254, 7.881, 8.381], [9.299, 2.86, 10.209], [8.756, 3.938, 7.816], [3.432, 5.638, 8.264], [9.342, 2.672, 8.648], [2.049, 1.647, 10.561], [4.046, 0.726, 15.024], [6.346, 3.801, 10.814], [3.449, 10.685, 13.67], [5.597, 5.762, 9.426], [10.26, 4.95, 11.481], [1.53, 6.23, 9.997], [0.407, 1.832, 6.516], [3.043, 1.366, 8.234], [9.001, 9.326, 8.364], [4.945, 4.82, 6.134], [0.233, 7.231, 5.466], [0.509, 7.522, 11.997], [9.237, 6.753, 5.904], [3.67, 7.744, 9.629], [8.638, 3.799, 6.19], [2.546, 6.866, 8.889], [3.883, 5.871, 6.709], [1.753, 7.31, 5.991], [2.615, 8.171, 15.198], [6.735, 3.423, 12.319], [4.663, 1.089, 10.358], [9.83, 2.774, 5.689], [2.514, 5.866, 5.814], [5.71, 3.415, 8.162], [0.221, 2.367, 12.319], [1.357, 1.266, 11.954], [7.04, 8.724, 5.988], [1.446, 7.083, 14.961], [0.879, 10.223, 12.044], [8.46, 1.379, 8.17], [5.336, 4.162, 9.567], [6.91, 10.404, 11.178], [4.424, 7.41, 6.734], [0.968, 6.052, 11.503], [5.634, 8.903, 5.184], [4.888, 6.899, 10.375], [9.709, 3.445, 11.64], [9.16, 6.843, 7.527], [8.917, 5.226, 5.476], [3.409, 1.916, 9.719], [8.071, 7.49, 9.92], [3.354, 1.25, 6.665], [6.888, 8.104, 7.51], [2.804, 9.178, 13.918], [7.098, 3.296, 5.893], [4.581, 2.198, 6.154], [8.854, 0.055, 7.32], [2.473, 1.327, 13.124], [6.083, 1.956, 12.561], [1.863, 7.658, 7.611], [9.159, 9.336, 11.337], [4.645, 10.32, 12.619], [5.605, 0.702, 11.603], [8.114, 7.74, 5.241], [9.171, 1.895, 23.761], [4.688, 10.62, 16.741], [7.925, 5.424, 20.179], [6.362, 1.892, 23.811], [9.172, 5.397, 23.759], [10.394, 3.906, 17.726], [1.432, 3.644, 22.0], [3.927, 8.893, 23.762], [3.143, 4.743, 15.26], [2.786, 5.421, 20.204], [1.201, 2.013, 17.923], [10.466, 10.642, 23.388], [8.07, 1.772, 20.18], [3.643, 3.659, 19.623], [3.922, 1.9, 23.757], [5.717, 10.327, 18.788], [7.799, 1.894, 22.288], [7.677, 3.66, 18.302], [3.963, 7.143, 21.802], [8.219, 10.734, 18.014], [9.177, 8.895, 23.762], [2.554, 9.018, 16.536], [5.901, 7.43, 18.92], [3.919, 5.397, 23.763], [6.361, 5.393, 23.812], [3.956, 3.65, 21.802], [6.889, 5.585, 18.532], [5.216, 7.144, 23.388], [7.157, 8.821, 17.932], [2.55, 5.395, 22.286], [9.392, 3.814, 19.649], [1.56, 9.002, 18.368], [4.081, 6.865, 19.584], [6.682, 3.644, 21.998], [10.468, 7.144, 23.384], [3.063, 0.52, 18.028], [8.167, 8.949, 19.943], [0.263, 9.018, 20.058], [0.406, 10.586, 18.038], [9.208, 3.643, 21.804], [4.064, 0.397, 19.767], [6.838, 1.782, 18.542], [7.798, 5.394, 22.288], [9.503, 10.632, 19.671], [9.211, 10.642, 21.804], [1.112, 5.394, 23.809], [5.952, 5.368, 16.261], [9.704, 7.21, 19.604], [1.111, 1.893, 23.815], [6.368, 8.895, 23.814], [6.685, 10.643, 21.996], [5.211, 3.644, 23.386], [2.708, 3.295, 17.949], [5.136, 2.184, 19.515], [6.687, 7.145, 22.001], [5.219, 10.642, 23.386], [1.435, 10.644, 22.0], [3.961, 10.641, 21.805], [10.438, 5.402, 19.957], [9.211, 7.145, 21.802], [0.289, 4.58, 14.762], [2.554, 8.895, 22.288], [2.548, 1.894, 22.289], [2.691, 1.87, 20.224], [5.161, 5.017, 19.34], [1.438, 7.146, 21.994], [1.947, 5.455, 12.678], [10.462, 3.643, 23.388], [10.531, 2.08, 19.562], [7.803, 8.894, 22.289], [1.118, 8.892, 23.811], [3.558, 6.408, 17.684], [4.009, 7.268, 15.161], [7.227, 4.929, 14.961], [0.109, 2.014, 16.078], [10.038, 3.688, 16.037], [8.508, 0.766, 15.554], [4.16, 5.839, 16.184], [8.272, 6.304, 14.773], [8.421, 8.048, 14.426], [4.372, 6.202, 11.695], [8.296, 3.654, 15.568], [0.546, 7.418, 18.107], [8.269, 7.031, 18.038], [7.373, 8.181, 13.003], [7.519, 8.703, 11.158], [8.352, 3.419, 12.529], [1.755, 5.44, 14.397], [5.838, 8.145, 10.841], [5.645, 8.97, 16.58], [4.997, 7.865, 13.107], [3.147, 8.822, 19.799], [6.286, 4.424, 13.579], [8.134, 8.906, 15.905]]}, "run_times": ["melt and quench of 2 cells with the learned potential PET-MAD, 64 runs (166 atoms): 2,012 to 7,295 s each on 4 vCPUs (AMD EPYC, Intel Xeon).", "r²SCAN relaxation, 128 runs (166 atoms): 103 to 1,021 s each on 16 vCPUs (AMD EPYC, Intel Xeon).", "HSE06 single point, 4 runs (166 atoms): 735 to 802 s each on 16 vCPUs (AMD EPYC, Intel Xeon)."]}